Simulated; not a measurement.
{"formula": "Ca4MgSi2N6", "space_group": "Fddd", "property": "spin–orbit splittings at the band edges", "method": {"name": "r²SCAN with spin–orbit coupling", "program": "dft", "known_error": "In our tests on 11 semiconductors with no atom heavier than tellurium, r²SCAN's split-off energies were typically 5% under the measured ones (in Carrier and Wei, arXiv:cond-mat/0403409), while its gaps are usually too narrow, and its spin splittings have had only one test against measurement (Sakano et al., arXiv:1205.3005)."}, "notes": ["The bands, and so the gap, were made self-consistent with spin–orbit coupling, with no atom moved.", "The crystal has an inversion, which with time reversal keeps every level twofold, so no band's spins are split.", "Coordinates of k are in the reciprocal axes of the conventional cell.", "The remaining notes are on the crystal's structure and ground state.", "The gap in r²SCAN is typically 20 to 30% too narrow, by our tests."], "values": {"r²SCAN_gap_without_the_coupling_eV": 3.05, "r²SCAN_gap_with_the_coupling_eV": 3.05, "valence_top_at": "near k = (0.47, 0.03, 0.03)", "conduction_bottom_at": "Γ", "valence_spin_splitting_meV": 0, "valence_spin_splitting_coefficient_α_eV_Å": 0, "conduction_spin_splitting_meV": 0, "conduction_spin_splitting_coefficient_α_eV_Å": 0}, "structure": {"origin_choice": 2, "cell": {"a": 7.559, "b": 9.624, "c": 19.273}, "sites": [["Ca", "16g", 0.125, 0.125, 0.2876], ["Ca", "16g", 0.125, 0.125, 0.4729], ["Mg", "8a", 0.125, 0.125, 0.125], ["Si", "16e", 0.4682, 0.125, 0.125], ["N", "16f", 0.125, 0.4852, 0.125], ["N", "32h", 0.0884, 0.371, 0.4481]], "relaxed_in": "r²SCAN", "starting_structure": "a guess, made by putting other elements into another crystal's structure, and relaxing or resizing it with learned potentials"}, "ground_state": {"method": "r²SCAN", "program": "dft", "energy_above_hull_meV_per_atom": 0, "magnetic_order": "none"}, "notes_on_the_results": {"notes": ["Without the coupling, neither edge is a threefold level that lies clear of the other bands, so no split-off energy is given."]}, "run_times": {"this_property": ["r²SCAN+SOC single point with band energies (26 atoms, 32 k-points, with a search for the band edges over many further k-points): 35 s on 16 vCPUs (AMD EPYC)."]}}